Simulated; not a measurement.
{"film": "hydrogenated amorphous silicon, with 10% H", "guest": "Li", "charge": "+1", "method": "Plane-wave PAW DFT in our DFT code, at Γ, in fixed periodic cells with one added atom of the guest. Many starts were proposed by a learned potential, and r²SCAN found every structure here, with a cutoff of 330 eV, coarse grids and a held total spin. Energies are single points at those structures, with a free spin and the program's search for lower electronic states, in r²SCAN, r²SCAN+rVV10 and PBEsol at 570 eV, and in HSE06 and DD-PBE0 at 510 eV. (The cutoffs are smooth, and the program's warnings quote their upper ends, 10% higher.) Another method may prefer another site, spin or path than r²SCAN's. DD-PBE0 is PBE0 with 1/ε∞ of exact exchange, here 0.09. A full shell with a wide gap was tested for a magnetic state only in r²SCAN. There is no spin–orbit coupling, and no thermal or zero-point term. A cell's highest filled and lowest empty Kohn–Sham levels are given where they lie at the guest, shifted for its images, which can put them outside the gap.", "cells": "The film is modelled by 6 periodic cells, with no surface, which were chosen from 20 for a low energy, a wide gap and few dangling bonds. First learned NEP potentials quenched them from the melt at a median rate of about 20 K/ps and a chosen density, with springs against gas molecules, and the learned PET-MAD-S 1.6 annealed those. r²SCAN, in an earlier build of our DFT code, then aged each by keeping whichever of over 100 local disturbances lowered it, and r²SCAN+rVV10 relaxed it to zero stress. This record uses 3 of them.", "check_against_measurements": "This has only loose comparisons, with trap-limited diffusion in amorphous silicon without hydrogen. r²SCAN's barriers of Cu⁺, Ag⁺ and Li⁺ are 9%, 27% and 41% under those, and neutral Au's is 29% over. In the method's main check, which it missed, singly charged ions' barriers in SiO₂ and As₂Se₃ were about a quarter too low.", "known_errors": "Cells' barriers scatter by a median 21% of their mean. A missed chain leaves a barrier too high, and a missed site too low. Searched twice as hard from another seed, 11 barriers under 2.8 eV moved by a mean of 7% (37% at worst). Higher ones are usually too high: 11 moved by a mean of 12% (39% at worst), mostly downwards. The RPA, at r²SCAN's structures, differed from 113 full shells' barriers by a mean of 4%, and VASP's r²SCAN from 14 barriers by 1%. In cells four times as large, 9 barriers at charge +1 moved by a mean of 1.4%, and 3 other saddles weren't found again. Real films have rarer and deeper traps, and other defects, than a few small cells do.", "film_alone": {"atoms_in_a_cell": {"H": 12, "Si": 108}, "density_g_per_cm3": 2.16, "r²SCAN_permittivity_at_Γ_as_a_median_of_three_cells": {"static": 11.52, "optical": 11.04}, "gap_at_Γ_eV": {"r²SCAN": 1.27, "r²SCAN+rVV10": 1.26, "PBEsol": 1.04, "HSE06": 1.65, "DD-PBE0": 1.51}}, "definitions": "A cell's barrier is the highest top on the lowest chain of hops found that takes the guest from its lowest site to a site at least 10 Å away, and counts from the lowest site. The search, in r²SCAN, pulled the guest from the low sites in many directions, ran elastic bands between some of them, converged the saddles that mattered, and relaxed to both sides of each. The other methods were run only at the first site and r²SCAN's one or two highest tops, so they can miss their own highest. It's that atom's own barrier, with no field and no other defect. The charge is the whole cell's, and the barrier has no correction for its images. The film's strain energy is that of its atoms as they stand, with the guest taken away, over the untouched film. Its lasting change compares the last site with the first, each emptied and relaxed. Two of the film's atoms count as bonded up to 0.33 Å over their covalent radii's sum, unless both are Si, Ge, B or P and they share two or more N, O or C neighbours. A bond is listed as broken or made only if their distance also changes by over 0.5 Å, and a metal's contacts with metals, Si or Ge aren't listed.", "this_charge's_mean_energy_over_the_stablest_at_mid-gap_eV": {"r²SCAN": 0.0, "HSE06": 0.0}, "mean_barrier_eV": {"r²SCAN": 0.82, "r²SCAN+rVV10": 0.84, "PBEsol": 0.67, "HSE06": 0.77, "DD-PBE0": 0.73}, "methods_spread_percent_of_r²SCAN's": 21, "methods_agree_on_the_cells'_order": true, "rates": {"about": "log₁₀ of the rate a second of such a move, from each method's mean barrier, with an assumed prefactor of 10¹³ a second, no field, and the film and the charge unchanged. An error of 0.2 eV is 1.5 powers of ten at 400 °C.", "100 °C": {"r²SCAN": 1.9, "r²SCAN+rVV10": 1.7, "PBEsol": 4.0, "HSE06": 2.6, "DD-PBE0": 3.1, "r²SCAN's_slowest_and_fastest_cells": [-0.8, 6.1]}, "400 °C": {"r²SCAN": 6.9, "r²SCAN+rVV10": 6.7, "PBEsol": 8.0, "HSE06": 7.2, "DD-PBE0": 7.5, "r²SCAN's_slowest_and_fastest_cells": [5.3, 9.2]}}, "by_cell": {"cell 1": {"search": "130 pulls and 12 bands met 43 sites and 0 converged saddles, in 7,601 force calls, of which the last 4,296 gained little or nothing.", "barrier_eV": {"r²SCAN": 1.02, "r²SCAN+rVV10": 1.04, "PBEsol": 0.84, "HSE06": 0.95, "DD-PBE0": 0.9}, "r²SCAN": {"lowest_site": {"film's_bonds_changed": "none", "neighbours_Å": "H 2.04, H 2.05, Si 2.88, Si 2.92", "cell's_moment_μB": 0, "film's_strain_energy_eV": 0.05, "atoms_within_3.6_Å_of_the_guest_xyz": "H 0.56 1.71 -0.96; H 0.12 -0.66 -1.93; H -0.56 -2.06 0.53; H -2.12 0.32 -1.12; Si 1.06 -0.07 2.67; Si 2.34 -1.28 1.17; Si 0.71 -2.87 0.56; Si 1.52 2.79 -0.50; Si 1.10 -1.42 -2.81; Si 0.03 2.01 2.76"}, "highest_top": {"distance_from_the_lowest_site_Å": 7.9, "film's_bonds_changed_since_then": "none", "neighbours_Å": "Si 2.30, Si 2.35, Si 2.47, Si 2.50, Si 2.80, Si 2.87, Si 2.88, Si 2.95", "cell's_moment_μB": 0, "film's_strain_energy_eV": 0.41, "atoms_within_3.6_Å_of_the_guest_xyz": "Si 1.33 -1.86 -0.24; H 0.55 1.23 1.89; Si -0.07 2.17 0.89; Si -2.21 0.98 0.49; Si -0.63 -1.75 -1.67; Si 1.81 2.03 -0.65; Si -2.56 -1.21 -0.46; Si 0.32 -2.15 1.89; Si 2.93 -0.05 -0.32; Si 0.30 -0.35 -3.30; Si -1.04 -0.62 3.19"}, "hops": [{"top_eV": 0.31, "top_is": "the highest point of a pull or a band, as no saddle converged", "neighbours_at_the_top_Å": "H 1.74, H 1.82, H 1.98", "next_site_eV": 0.17, "neighbours_there_Å": "H 1.99, H 2.03, H 2.08", "guest_moves_Å": 2.6, "film's_largest_move_Å": 0.1}, {"top_eV": 0.37, "top_is": "the highest point of a pull or a band, as no saddle converged", "neighbours_at_the_top_Å": "H 1.81, H 1.98, Si 2.65, Si 2.75", "next_site_eV": 0.18, "neighbours_there_Å": "H 1.93, H 1.94, Si 2.66, Si 2.68, Si 2.88, Si 2.96", "guest_moves_Å": 3.8, "film's_largest_move_Å": 0.2}, {"top_eV": 1.02, "top_is": "the highest point of a pull or a band, as no saddle converged", "neighbours_at_the_top_Å": "Si 2.30, Si 2.35, Si 2.47, Si 2.50, Si 2.80, Si 2.87, Si 2.88, Si 2.95", "next_site_eV": 0.26, "neighbours_there_Å": "H 1.94, Si 2.68, Si 2.74, Si 2.76, Si 2.88", "guest_moves_Å": 5.6, "film's_largest_move_Å": 0.1, "lesser_sites_passed": 1}, {"top_eV": 0.69, "top_is": "the highest point of a pull or a band, as no saddle converged", "neighbours_at_the_top_Å": "Si 2.44, Si 2.45, Si 2.47, Si 2.49, Si 2.54, Si 2.65, Si 2.77", "next_site_eV": 0.64, "neighbours_there_Å": "Si 2.41, Si 2.42, Si 2.49, Si 2.56, Si 2.63, Si 2.64, Si 2.71, Si 2.74, Si 2.92", "guest_moves_Å": 2.7, "film's_largest_move_Å": 0.1}], "film's_bonds_changed_at_the_end": "none", "lasting_change_in_the_film_eV": 0.0}}, "cell 2": {"search": "75 pulls and 10 bands met 26 sites and 4 converged saddles, in 4,864 force calls, of which the last 4,186 gained little or nothing.", "barrier_eV": {"r²SCAN": 0.51, "r²SCAN+rVV10": 0.52, "PBEsol": 0.41, "HSE06": 0.47, "DD-PBE0": 0.47}, "r²SCAN": {"lowest_site": {"film's_bonds_changed": "none", "neighbours_Å": "H 1.80, H 1.87, H 1.97, Si 2.69, Si 2.77, Si 2.83, Si 2.91", "cell's_moment_μB": 0, "film's_strain_energy_eV": 0.13, "atoms_within_3.6_Å_of_the_guest_xyz": "H -0.98 -1.10 1.03; H 1.06 0.66 1.39; H 1.26 -1.49 0.24; H -0.96 -2.47 -0.23; Si 1.14 0.45 -2.40; Si 0.46 1.99 1.79; Si -1.24 -0.14 -2.48; Si -1.16 2.57 0.24; Si -2.58 1.03 -0.86; Si -1.58 -1.03 2.40; Si 2.36 1.83 -0.88; Si 2.22 -2.19 1.16"}, "highest_top": {"distance_from_the_lowest_site_Å": 6.2, "film's_bonds_changed_since_then": "none", "neighbours_Å": "H 1.71, Si 2.44, Si 2.71", "cell's_moment_μB": 0, "film's_strain_energy_eV": 0.31, "atoms_within_3.6_Å_of_the_guest_xyz": "H -1.63 0.32 -0.43; H 0.00 -1.30 -1.92; Si 2.37 -0.56 0.15; Si -2.48 -0.85 0.03; H -0.15 0.72 -2.60; Si 2.03 1.75 0.44; Si 1.40 -1.75 -1.65; Si 0.25 2.95 -0.54; Si 1.64 -1.55 2.12; Si -1.40 -2.95 0.25; Si 0.23 2.15 -2.74; H -0.69 -3.36 -0.99"}, "hops": [{"top_eV": 0.22, "neighbours_at_the_top_Å": "H 1.76, H 1.78, H 1.87, Si 2.67, Si 2.79", "next_site_eV": 0.02, "neighbours_there_Å": "H 1.94, H 2.10, H 2.19, Si 2.88, Si 2.95, Si 2.96", "guest_moves_Å": 2.9, "film's_largest_move_Å": 0.2, "lesser_sites_passed": 1}, {"top_eV": 0.26, "top_is": "the highest point of a pull or a band, as no saddle converged", "neighbours_at_the_top_Å": "H 1.79, H 1.90, H 1.94, H 1.95, Si 2.69", "next_site_eV": 0.18, "neighbours_there_Å": "H 1.84, H 2.05, H 2.10, H 2.14, Si 2.85, Si 2.88", "guest_moves_Å": 2.9, "film's_largest_move_Å": 0.1}, {"top_eV": 0.26, "top_is": "the highest point of a pull or a band, as no saddle converged", "neighbours_at_the_top_Å": "H 1.84, Si 2.63, Si 2.83", "next_site_eV": 0.2, "neighbours_there_Å": "H 1.78, H 1.86, H 2.14, Si 2.69, Si 2.88", "guest_moves_Å": 1.8, "film's_largest_move_Å": 0.6}, {"top_eV": 0.37, "neighbours_at_the_top_Å": "H 1.76, H 1.77, H 1.81", "next_site_eV": 0.28, "neighbours_there_Å": "H 1.73, H 1.82, H 1.95, Si 2.68, Si 2.78, Si 2.87", "guest_moves_Å": 1.9, "film's_largest_move_Å": 0.8, "lesser_sites_passed": 1}, {"top_eV": 0.51, "neighbours_at_the_top_Å": "H 1.71, Si 2.44, Si 2.71", "next_site_eV": 0.17, "neighbours_there_Å": "H 1.99, Si 2.87, Si 2.87, Si 2.91, Si 2.96", "guest_moves_Å": 2.7, "film's_largest_move_Å": 0.4}, {"top_eV": 0.47, "top_is": "the highest point of a pull or a band, as no saddle converged", "neighbours_at_the_top_Å": "Si 2.48, Si 2.50, Si 2.88, Si 2.94", "next_site_eV": 0.02, "neighbours_there_Å": "H 1.94, H 2.10, H 2.19, Si 2.88, Si 2.95, Si 2.96", "guest_moves_Å": 6.4, "film's_largest_move_Å": 0.1, "lesser_sites_passed": 2}], "film's_bonds_changed_at_the_end": "none", "lasting_change_in_the_film_eV": 0.0}}, "cell 3": {"search": "82 pulls and 5 bands met 46 sites and 0 converged saddles, in 6,117 force calls, of which the last 3,886 gained little or nothing.", "barrier_eV": {"r²SCAN": 0.93, "r²SCAN+rVV10": 0.95, "PBEsol": 0.75, "HSE06": 0.88, "DD-PBE0": 0.82}, "r²SCAN": {"lowest_site": {"film's_bonds_changed": {"broken": {"Si–Si": 4}, "made": {"Si–Si": 4}}, "neighbours_Å": "H 2.05, H 2.11, Si 2.69", "cell's_moment_μB": 0, "film's_strain_energy_eV": -1.02, "atoms_within_3.6_Å_of_the_guest_xyz": "H -0.31 1.74 -1.03; H -1.59 -0.14 1.38; Si 2.21 -0.02 -1.53; Si 0.80 1.55 2.45; Si -1.55 0.92 2.46; Si -1.60 1.87 -1.82; H -0.24 -3.22 0.28; H -2.55 -1.91 1.09; H -3.52 -0.19 -0.20"}, "highest_top": {"distance_from_the_lowest_site_Å": 8.2, "film's_bonds_changed_since_then": "none", "neighbours_Å": "Si 2.38, Si 2.44, Si 2.54, Si 2.61, Si 2.66, Si 2.83, Si 2.84, Si 2.90", "cell's_moment_μB": 0, "film's_strain_energy_eV": -0.86, "atoms_within_3.6_Å_of_the_guest_xyz": "Si -1.32 -1.48 1.33; Si -0.07 2.43 -0.12; Si 1.72 1.28 -1.36; Si 2.13 -1.12 -1.00; Si 0.70 -2.54 0.38; Si -2.68 -0.75 -0.48; Si -2.22 1.54 -0.90; Si -0.95 0.42 2.71; Si 0.61 2.09 2.07; Si -1.86 -2.36 -1.95"}, "hops": [{"top_eV": 0.41, "top_is": "the highest point of a pull or a band, as no saddle converged", "neighbours_at_the_top_Å": "H 1.83, H 2.15", "next_site_eV": 0.23, "neighbours_there_Å": "H 1.94, Si 2.72, Si 2.78, Si 2.84, Si 2.88, Si 2.91", "guest_moves_Å": 4.7, "film's_largest_move_Å": 0.1, "lesser_sites_passed": 1}, {"top_eV": 0.81, "top_is": "the highest point of a pull or a band, as no saddle converged", "neighbours_at_the_top_Å": "Si 2.47, Si 2.54, Si 2.55, Si 2.58, Si 2.64, Si 2.71, Si 2.71", "next_site_eV": 0.55, "neighbours_there_Å": "Si 2.67, Si 2.70, Si 2.71, Si 2.72, Si 2.75, Si 2.80, Si 2.82", "guest_moves_Å": 4.0, "film's_largest_move_Å": 0.1}, {"top_eV": 0.93, "top_is": "the highest point of a pull or a band, as no saddle converged", "neighbours_at_the_top_Å": "Si 2.38, Si 2.44, Si 2.54, Si 2.61, Si 2.66, Si 2.83, Si 2.84, Si 2.90", "next_site_eV": 0.54, "neighbours_there_Å": "Si 2.64, Si 2.67, Si 2.70, Si 2.74, Si 2.75, Si 2.83, Si 2.84, Si 2.96", "guest_moves_Å": 4.2, "film's_largest_move_Å": 0.1}], "film's_bonds_changed_at_the_end": "none", "lasting_change_in_the_film_eV": 0.0}}}, "doubts": ["Some of these results are doubtful; see the notes after them."], "notes_on_the_results": {"doubts": ["The highest top in cell 1 is the highest point of a pull or a band, as no saddle converged, so it's rough, and more often too high than too low.", "The highest top in cell 3 is the highest point of a pull or a band, as no saddle converged, so it's rough, and more often too high than too low."]}, "run_times": ["further relaxations at one charge, in r²SCAN at the searches' cutoff, in our DFT code, 3 runs (121 atoms): 69 to 81 s each on one H200.", "a stretch of the search for hops, in r²SCAN at the searches' cutoff, in our DFT code, 3 runs (121 atoms): 446 to 647 s each on one H200.", "bands that could complete a lower chain, in r²SCAN at the searches' cutoff, in our DFT code (121 atoms): 49 s on one H100.", "single points in r²SCAN, with the search for lower states, in our DFT code, 9 runs (120 to 121 atoms): 71 to 213 s each on 8 vCPUs (AMD EPYC).", "single points in r²SCAN, then r²SCAN+rVV10, then PBEsol, with the search for lower states, in our DFT code, 8 runs (121 atoms): 97 to 108 s each on 8 vCPUs (AMD EPYC).", "single points in HSE06, then DD-PBE0, with the search for lower states, in our DFT code, 8 runs (121 atoms): 23 to 34 s each on one H200.", "relaxations of the film with the guest taken out, in r²SCAN at the searches' cutoff, in our DFT code, 3 runs (120 atoms): 820 to 1,132 s each on 4 vCPUs (AMD EPYC)."]}